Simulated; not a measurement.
{"formula": "NpZrO3", "space_group": "Pmc2_1", "property": "electric field gradients and quadrupole couplings", "method": {"name": "r²SCAN+U (U = 1 eV on Np)", "program": "dft", "known_error": "In our tests on 74 crystals, none a known magnet or with a U, 83 quadrupole couplings lay typically 10% from the measured ones, but small ones can be far off, and in four salts with nearly degenerate d orbitals Fe's Mössbauer splittings were mostly 1.6 to 3 times too large."}, "notes": ["The gradients are for atoms at rest. Vzz is the tensor's principal value of largest size. A coupling is the size of eQVzz/h, for the isotope's tabulated quadrupole moment Q (Stone, IAEA, INDC(NDS)-0833, 2021). A site's number counts its element's sites in the structure's order.", "Spin–orbit coupling is left out, which can move the gradients at and beside Np. In our tests it moved some heavy elements' by next to nothing, and Bi's in Bi₂Se₃ by over half.", "The gradients are those of the magnetic state, whose order, uneven filling of the orbitals or slight distortion can give a site a gradient or an asymmetry that the structure's symmetry forbids. Where it makes a site's atoms differ, the largest is given. An NQR line leaves out the hyperfine field of that order, which would split it.", "The remaining notes are on the crystal's structure and ground state.", "The ground state's moments on neptunium are the spins alone, without the orbital moments that spin–orbit coupling brings. The real moments on neptunium, and their order, may be quite different, and in many such metals they vanish.", "r²SCAN+U can choose the wrong magnetic order, or give one to a crystal that really has none."], "caution": "Some of these results are doubtful; see the notes after them.", "values": {"sites": {"Np1": {"Vzz_1e21_V_per_m2": null}, "Np2": {"Vzz_1e21_V_per_m2": null}, "Zr": {"Vzz_1e21_V_per_m2": 7.1, "asymmetry": 0.28, "isotope": "91Zr", "quadrupole_coupling_size_MHz": 30.2, "highest_NQR_line_MHz": 8.93}, "O1": {"Vzz_1e21_V_per_m2": 1.28, "asymmetry": 1.0, "isotope": "17O", "quadrupole_coupling_size_MHz": 0.793, "highest_NQR_line_MHz": 0.21}, "O2": {"Vzz_1e21_V_per_m2": -1.01, "asymmetry": 0.38, "Vzz_axis": "at 73° to its shortest bond (to Zr)", "isotope": "17O", "quadrupole_coupling_size_MHz": 0.624, "highest_NQR_line_MHz": 0.182}, "O3": {"Vzz_1e21_V_per_m2": -1.98, "asymmetry": 0.64, "isotope": "17O", "quadrupole_coupling_size_MHz": 1.23, "highest_NQR_line_MHz": 0.344}, "O4": {"Vzz_1e21_V_per_m2": -3.03, "asymmetry": 0.7, "Vzz_axis": "at 60° to its shortest bond (to Zr)", "isotope": "17O", "quadrupole_coupling_size_MHz": 1.88, "highest_NQR_line_MHz": 0.521}}}, "structure": {"cell": {"a": 7.771, "b": 5.74, "c": 6.025}, "sites": [["Np", "2a", 0, 0.2024, 0], ["Np", "2b", 0.5, 0.2332, 0.1111], ["Zr", "4c", 0.225, 0.2675, 0.5527], ["O", "2a", 0, 0.4465, 0.6683], ["O", "2b", 0.5, 0.1635, 0.5118], ["O", "4c", 0.2172, 0.0516, 0.2454], ["O", "4c", 0.2966, 0.4288, 0.8738]], "relaxed_in": "r²SCAN+U (U = 1 eV on Np)", "starting_structure": "a calculated one from the Open Quantum Materials Database"}, "ground_state": {"method": "r²SCAN+U", "program": "dft", "energy_above_hull_meV_per_atom": 83, "magnetic_order": "ferrimagnetic"}, "notes_on_the_results": {"notes": ["In 10²¹ V/m², Vzz comes out as −36.8 (asymmetry 0.35) at Np1 and +39.1 (asymmetry 0.84) at Np2. That isn't given as a value, since the f shell may be partly filled, and this calculation can't be relied on for which of its orbitals are filled.", "By Löwdin's projections, O1's p orbital along the axis of Vzz holds 1.60 electrons, and the two across it 1.65 each on average; O3's p orbital along the axis of Vzz holds 1.67 electrons, and the two across it 1.63 each on average; O4's p orbital along the axis of Vzz holds 1.69 electrons, and the two across it 1.63 each on average. These counts move charge from anions to cations, so they compare only between sites with like neighbours, and to about 0.03 electron. In our tests an imbalance of under 0.2 electron followed the gradient poorly.", "At Zr, a coarser mesh of k-points may change the gradient by up to a quarter, or by 0.04 × 10²¹ V/m² where it is small.", "Where the asymmetry is near 1, Vzz's sign and axis say little.", "The remaining notes are on the crystal's structure and ground state.", "The crystal's relaxation moved far from the starting structure.", "The crystal's relaxation began in space group Pnma with 20 atoms in the primitive cell, and didn't keep that symmetry.", "Against the structure on which the magnetic orders were first compared, the lowest one's relaxation shifts atoms by up to 0.36 Å.", "The electrons with a U may settle in several states, and this is the lowest that a search found in this cell. An order of f orbitals can distort a crystal far more here than it really does.", "The crystal comes out as a metal with its U, which suits insulators: a U favours moments, and an order of charges or orbitals that would open a gap can be missed."]}, "run_times": {"this_property": ["r²SCAN+U single point with electric field gradients, 2 runs (20 atoms, spin-polarised): 6.0 min (320 k-points) and 9.0 min (672 k-points) on 16 vCPUs (Intel Xeon).", "r²SCAN+U single point (20 atoms, 320 k-points, spin-polarised): 6.8 min on 16 vCPUs (Intel Xeon).", "Together these used 5.8 vCPU-hours."]}}